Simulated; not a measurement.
{"formula": "VSe", "space_group": "P6_3/mmc", "property": "surface energy and band edges", "of": {"face": "(1 0 -1 0)", "termination": "Se, with 2 V at 1.11 Å beneath it as cut"}, "method": {"name": "r²SCAN on a slab, with HSE06 for the band edges that are marked so", "program": "dft", "known_error": "Magnets with a gap are untested, and on ten faces of other crystals ionisation energies were on average 0.8 eV too low in r²SCAN and 0.4 eV off in HSE06, and up to 1.7 and 1.1 too low."}, "notes": ["The slab was started in the crystal's magnetic order, and no other was tried at the face.", "The band edges are the crystal's own, and leave out the face's states in the gap.", "The moments are sizes, for each element's outermost atoms, however deep those lie. Each is within a sphere whose radius is about 0.4 of its atom's shortest bond, so a change in that bond at the face changes the value by that alone.", "The cut breaks 17.8 V–Se (2.64 Å) bonds per nm², for the two new faces together.", "The slab's atoms weren't shaken in DFT, so any distortion that orders the orbitals at the face may have been missed. In our tests with a U on six faces whose ions have a choice of orbitals, shaking lowered two surface energies, by 12 and 23%.", "The slab is bare and stoichiometric. A learned potential (PET-OMat) chose its cut and starting positions, from which r²SCAN relaxed it, with its middle held. A reconstruction may have been missed.", "The remaining notes are on the crystal's structure and ground state.", "A non-collinear magnetic order, of which none was calculated, may be lower.", "r²SCAN can choose the wrong magnetic order, or give one to a crystal that really has none."], "caution": "The crystal's structure or ground state is in some doubt; see the notes after the results.", "structure": {"cell": {"a": 3.75, "c": 6.049}, "sites": [["V", "2a", 0, 0, 0], ["Se", "2c", "1/3", "2/3", 0.25]], "relaxed_in": "r²SCAN", "starting_structure": "a measured one from the Crystallography Open Database", "slab": {"atoms": 48, "thickness_A": 19.7, "surface_cell": {"a": 6.05, "b": 7.44, "gamma": 90.0}}}, "values": {"surface_energy_J_per_m2": 0.99, "ionisation_energy_eV": 5.23, "electron_affinity_eV": 3.91, "ionisation_energy_hse06_eV": 5.99, "electron_affinity_hse06_eV": 3.3, "gap_at_face_eV": 0.99, "filled_surface_states_above_valence_top_eV": 0.14, "empty_surface_states_below_conduction_bottom_eV": 0.19, "tensile_surface_stress_averaged_over_directions_N_per_m": 0.8, "outer_atoms_move_out_from_slab_middle_A": {"Se": 0.03}, "moment_within_spheres_of_topmost_atoms_μB": {"V": 2.34}, "their_moment_within_spheres_in_the_crystal_μB": {"V": 2.38}}, "ground_state": {"method": "r²SCAN", "program": "dft", "energy_above_hull_meV_per_atom": 0, "magnetic_order": "antiferromagnetic"}, "notes_on_the_results": {"notes": ["The remaining notes are on the crystal's structure and ground state.", "Its volume ends 11% larger than in the measured structure from which it began, which is beyond the usual error.", "In its magnetic order, a distortion strains the crystal by up to 0.9% and shifts atoms by up to 0.08 Å, which is averaged out in the structure that is given.", "Without a U, the gap in r²SCAN of a compound with moments on an open d shell can be several times too narrow."]}, "run_times": {"this_property": ["The learned potential PET-OMat, first guess at the structure, which DFT may not use (16 atoms): 8 s on 4 vCPUs (Intel Xeon).", "The learned potential PET-OMat, screening and relaxations of candidate slabs, 5 runs: from 30 s (at most 96 atoms, 1 face) to 4.6 min (at most 96 atoms, 9 faces) on 16 vCPUs (AMD EPYC), summing to 11 min.", "r²SCAN relaxation in a fixed cell (32 atoms, 9 k-points, spin-polarised, cell with vacuum, 5 steps): 4 s on one H100 GPU.", "r²SCAN relaxation in a fixed cell, 4 runs (spin-polarised, cell with vacuum): from 26 s (48 atoms, 9 k-points, 3 steps) to 93 s (80 atoms, 9 k-points, 4 steps) on 16 vCPUs (AMD EPYC), summing to 4.0 min.", "r²SCAN relaxation in a fixed cell (32 atoms, 9 k-points, spin-polarised, cell with vacuum, 5 steps): 52 s on 4 vCPUs (Intel Xeon 6975P-C).", "r²SCAN single point, 3 runs (spin-polarised): from 3 s (16 atoms, 5×5×5 k-mesh) to 4 s (48 atoms, 16 k-points, cell with vacuum) on one H100 GPU, summing to 11 s.", "r²SCAN single point, 5 runs (spin-polarised, cell with vacuum): from 16 s (32 atoms, 9 k-points) to 1.7 min (80 atoms, 16 k-points) on 16 vCPUs (AMD EPYC), summing to 4.0 min.", "r²SCAN single point, 4 runs (spin-polarised): from 25 s (16 atoms, 48 k-points) to 99 s (32 atoms, 12 k-points, cell with vacuum) on 4 vCPUs, summing to 3.3 min.", "r²SCAN single point with band energies, 3 runs (spin-polarised, cell with vacuum): from 65 s (48 atoms, 12 k-points, bands at 16 k-points) to 4.1 min (80 atoms, 16 k-points, bands at 20 k-points) on 16 vCPUs (AMD EPYC), summing to 7.8 min.", "r²SCAN single point with band energies (16 atoms, 36 k-points, bands at 1 k-point, spin-polarised): 9 s on 4 vCPUs (AMD EPYC).", "HSE06 single point with band energies (16 atoms, 36 k-points, bands at 3 k-points, spin-polarised): 88 s on 16 vCPUs (AMD EPYC).", "HSE06 single point, 2 runs (32 atoms, spin-polarised, cell with vacuum): 28 min (4 k-points) and 37 min (9 k-points) on 16 vCPUs (AMD EPYC).", "HSE06 single point (48 atoms, 6 k-points, spin-polarised, cell with vacuum): 65 min on 32 vCPUs (AMD EPYC).", "Together these used 60 vCPU-hours and 15 s of an H100.", "These runs were for 3 cuts of its faces together."]}}